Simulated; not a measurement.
{"formula": "LaPd2Al4", "space_group": "Pnma", "property": "plasma frequency and Fermi velocity", "method": {"name": "r²SCAN", "program": "The DFT code and BoltzTraP2 26.3.1", "known_error": "In our tests on 28 metals, its plasma frequencies missed the measured ones by 13% in the median and were mostly too high, most of all in the magnets Fe and FeSn, at 1.7 and 2.6 times the measured."}, "notes": ["BoltzTraP2 interpolated the bands from 528 irreducible k-points. The sums over the Fermi surface are at 300 K, without spin–orbit coupling. The plasma frequency is Drude's, unscreened. All electrons are taken to have one mean free path λ, which isn't calculated. Correlations that make electrons heavier are left out."], "structure": {"cell": {"a": 17.357, "b": 4.239, "c": 7.16}, "sites": [["La", "4c", 0.1166, 0.25, 0.0144], ["Pd", "4c", 0.2362, 0.25, 0.5466], ["Pd", "4c", 0.4635, 0.25, 0.8392], ["Al", "4c", 0.0965, 0.25, 0.5016], ["Al", "4c", 0.2977, 0.25, 0.231], ["Al", "4c", 0.311, 0.25, 0.8498], ["Al", "4c", 0.4585, 0.25, 0.2155]], "relaxed_in": "r²SCAN", "starting_structure": "a calculated one from the Alexandria database"}, "values": {"plasma_frequency_eV": 3.66, "rms_fermi_velocity_1e5_m_per_s": 5.04, "resistivity_times_mean_free_path_1e-16_ohm_m2": 19.7, "lowest_plasma_frequency_eV": 2.56, "highest_plasma_frequency_eV": 5.1, "resistivity_times_mean_free_path_along_best_axis_1e-16_ohm_m2": 11.0, "resistivity_times_mean_free_path_along_worst_axis_1e-16_ohm_m2": 34.2}, "ground_state": {"method": "r²SCAN", "program": "dft", "energy_above_hull_meV_per_atom": 2, "magnetic_order": "none"}, "notes_on_the_results": {"notes": ["The plasma frequency is 5.10 eV along b, 2.77 along a and 2.56 along c, with a root mean square of 3.66. On their own k-mesh, these sums have 0.38 states per eV and atom at the Fermi level.", "The resistivity times λ is 11.0 × 10⁻¹⁶ Ω m² along b, 31.1 along a and 34.2 along c, with a harmonic mean of 19.7."]}, "run_times": {"this_property": ["r²SCAN single point with band energies, 7 runs (28 atoms, 100 k-points): from 21 s (bands at 36 k-points) to 1.8 min (bands at 320 k-points) on 16 vCPUs (AMD EPYC), summing to 6.9 min.", "BoltzTraP2, band interpolation and Boltzmann transport, 4 runs (28 atoms, 14 bands): from 3 s (36 irreducible k-points) to 4 s (528 irreducible k-points) on 4 vCPUs (AMD EPYC), summing to 14 s.", "Together these used 1.9 vCPU-hours."]}}